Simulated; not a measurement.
{"formula": "Mn3O4", "space_group": "I4_1/amd", "property": "the optical frequencies, with the atoms that move in each", "method": {"name": "lattice dynamics at Γ, starting from the crystal as relaxed in vdW-DF2", "program": "VASP 6.6.1", "run_in": "vdW-DF2", "as_run": ["VASP calculated the vibrations at Γ from displacements in vdW-DF2, for the relaxed crystal, in its magnetic order and averaged over that order's domains."], "in_general": "The harmonic frequencies at the zone centre of the primitive cell are calculated in the ground state's own method and magnetic order, for a metal or an insulator. They leave out the longitudinal shift, anharmonicity and the rest of the zone, so they can't show that a crystal is stable. Against 15 or more crystals' measurements, r²SCAN's and HSE06's highest frequency was typically 2 or 3% off, more if soft. Our DFT code gives the force constants, or VASP the forces on displaced atoms, from which our own scripts take them. The scripts impose the crystal's symmetry and the acoustic sum rule, and find the modes."}, "notes": ["VASP calculated the vibrations at Γ from displacements in vdW-DF2, for the relaxed crystal, in its magnetic order and averaged over that order's domains."], "structure": {"origin_choice": 2, "cell": {"a": 5.86, "c": 9.708}, "sites": [["Mn", "4a", 0, 0.75, 0.125], ["Mn", "8d", 0, 0, 0.5], ["O", "16h", 0, 0.0271, 0.2536]], "relaxed_in": "vdW-DF2", "starting_structure": "a measured one from the Crystallography Open Database"}, "values": {"lowest_optical_vibration_at_Γ_in_cm⁻¹": 110, "highest_vibration_at_Γ_without_the_longitudinal_shift_in_cm⁻¹": 569}, "notes_on_the_results": {"notes": ["Optical vibrations at Γ in cm⁻¹, each with the element that has the largest share of its kinetic energy: 110 (×2, 88% Mn), 143 (×2, 90% Mn), 155 (74% Mn), 157 (×2, 79% Mn), 157 (92% Mn), 157 (92% Mn), 203 (85% Mn), 205 (×2, 61% O), 240 (67% O), 243 (92% Mn), 251 (×2, 84% O), 264 (100% O), 311 (75% O), 324 (×2, 52% O), 335 (52% Mn), 347 (85% Mn), 357 (100% O), 370 (100% O), 400 (57% O), 420 (85% O), 435 (×2, 95% O), 436 (×2, 68% O), 465 (92% O), 514 (×2, 100% O), 528 (×2, 71% O), 537 (82% O), 555 (98% O), 566 (100% O), 569 (87% O). In a polar crystal these are the transverse frequencies.", "Each element's frequency in cm⁻¹, if one of its atoms moved in every primitive cell, all in step, with the other atoms held, as a root mean square over sites and directions: Mn 250 and O 405. The root mean square of all the frequencies at Γ, with the three acoustic ones as zero, is 347 cm⁻¹."]}, "run_times": {"this_calculation": ["VASP, vdW-DF2 forces in one displaced cell for Γ phonons, 22 runs (14 atoms, 128 k-points, spin-polarised): 5.4 to 10 min each on 16 vCPUs, summing to 2.8 h."]}}